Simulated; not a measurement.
{"formula": "Sr3YCrO6", "space_group": "R-3c", "property": "refractive index and optical absorption", "method": {"name": "r²SCAN+U by independent particles, moved to HSE06's gap, without excitons, local fields, phonons or spin–orbit coupling", "program": "dft", "known_error": "We have no test on magnets, and in our tests on 54 other crystals with direct gaps over 1.2 eV, it missed the refractive index measured below the gap by 3% on average."}, "notes": ["In a magnet one shift for all transitions is crude, and those within an ion's own shell, which colour many such crystals, are missing.", "The onsets share the error of HSE06's gap. In our tests on 44 magnetic insulators of 3d metals, HSE06 missed the measured gap, mostly an edge of absorption, by 0.7 eV on average, and was usually too wide.", "Coordinates of k are in the reciprocal axes of the conventional cell.", "The remaining notes are on the crystal's structure and ground state.", "In our tests on oxides, the gap in r²SCAN with a U missed measured ones by 0.5 eV on average, and was about as often too wide as too narrow.", "r²SCAN+U can choose the wrong magnetic order, or give one to a crystal that really has none."], "values": {"refractive_index_at_long_wavelengths": 1.93, "electronic_permittivity": 3.74, "refractive_index_at_589_nm": 1.97, "refractive_index_at_589_nm_by_polarisation": {"across c": 1.94, "along c": 2.03}, "birefringence_at_long_wavelengths": 0.086, "birefringence_at_589_nm": 0.096, "abbe_number": 37, "onset_of_direct_absorption_at_1_per_μm_eV": 4.75, "onset_above_band_gap_eV": 0.08, "onset_of_direct_absorption_at_10_per_μm_eV": 4.84, "direct_absorption_at_589_nm_per_μm": 0, "efficiency_of_an_ideal_solar_cell_0.5_μm_thick_by_direct_absorption_percent": 0.0}, "structure": {"cell": {"a": 9.762, "c": 11.304}, "sites": [["Sr", "18e", 0.3664, 0, 0.25], ["Y", "6a", 0, 0, 0.25], ["Cr", "6b", 0, 0, 0], ["O", "36f", 0.021, 0.1746, 0.3906]], "relaxed_in": "r²SCAN+U (U = 1 eV on Cr)", "starting_structure": "a guess, made by putting other elements into a known structure and scaling its cell"}, "ground_state": {"method": "r²SCAN+U", "program": "dft", "energy_above_hull_meV_per_atom": 0, "magnetic_order": "antiferromagnetic"}, "notes_on_the_results": {"notes": ["Every transition is moved up by 1.28 eV, which makes the least direct gap 4.72 eV, as in HSE06. The band gap in HSE06 is 4.67 eV, and without phonons nothing is absorbed between the two.", "The transition across r²SCAN+U's least direct gap, at the zone-boundary point k = (0.5, 0, 0.5), is weak: its Kane energy 2|p|²/m is 0.05 eV, as a mean over polarisations (0.07 across c and 0.00 along c). The first transition at that point whose mean Kane energy is 1 eV or more lies 1.63 eV higher.", "The polarisations' onsets lie close together: their spread, from where one reaches 1 per μm to where all do, is 0.01 eV.", "Up to 12 eV, the mean ε₂, smoothed, has peaks of 0.80 at 4.9 eV, 4.0 at 6.6 eV, 4.7 at 7.8 eV and 4.5 at 10.0 eV."]}, "run_times": {"this_property": ["HSE06 single point with band energies (22 atoms, 3×3×3 k-mesh, bands at 3 k-points, spin-polarised): 51 s on 16 vCPUs (AMD EPYC).", "r²SCAN+U single point with independent-particle optics, 2 runs (22 atoms, 128 k-points, spin-polarised): 21 s (1 k-point for the optics, 85 empty bands) and 19 min (117 empty bands) on 16 vCPUs (AMD EPYC).", "Together these used 5.5 vCPU-hours."]}}